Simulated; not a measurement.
{"formula": "Pb5CdTe6", "space_group": "C2/m", "property": "orbital make-up of the electronic states", "method": {"name": "r²SCAN+rVV10, with Löwdin's projections of the states", "program": "our DFT code", "known_error": "In our tests on 61 crystals, our DFT code and VASP agreed within 0.05 eV on a centre and 1 point on a share nine times in ten, but another choice of orbitals often changes a share by 10 to 60% of itself, and typically moves a centre by 0.1 eV, or by 0.3 for an early metal's d and 0.7 for a metal's p."}, "notes": ["Our DFT code projects the states on free atoms' orbitals, made orthogonal by Löwdin's method, and our own script averages over energy, so counts and shares are approximate.", "A shell's centre is the mean energy of the middle 80% of its filled states, over all its element's atoms, and its marks are the means around their 10% and 90% points. Its count includes its share of the bonds, so a formally empty shell has one too.", "In our tests against measurement (in arXiv:1505.05245 and arXiv:2007.11150), r²SCAN put the d states of Zn and Cd 1.6 to 3.2 eV too high.", "Energies are from the valence-band top, and states are counted down to −17 eV. A shell may have gaps between its marks, so its centre is a mean and needn't be a level. Weight in a distant band can pull a mark far out, and the centre too.", "The shares of the highest filled and the lowest empty state are means over any states that are degenerate with them. Those within 0.3 eV can differ, since a flatter band nearby can outweigh that state.", "The rest of the states lies in shells that aren't named, such as most elements' outer s, or in no orbital, as between the atoms. At the lowest empty state it is so large that the named shells are a poor description. Most metals' empty p shells aren't projected on, so their neighbours' counts and shares take in part of that weight.", "These states are calculated without spin–orbit coupling, which would split Pb 6p and Te 5p, and could mix or swap the make-up of the band edges.", "The remaining notes are on the crystal's structure and ground state.", "The ground state's two gaps alone don't show whether spin–orbit coupling has inverted the bands.", "Without spin–orbit coupling, the gap in r²SCAN+rVV10 of a compound of Pb, Bi or Po can be far wider than the real one, as it is in PbTe and Bi₂Te₃.", "With spin–orbit coupling a gap in r²SCAN+rVV10 is usually too narrow, unless the bands are inverted, so it needn't be nearer the real one than the gap without."], "values": {"filled_shells": {"Pb 6s": {"electrons_per_atom": 1.9, "centre_eV": -7.62, "lower_mark_eV": -10.2, "upper_mark_eV": -2.2}, "Pb 6p": {"electrons_per_atom": 1.8, "centre_eV": null, "lower_mark_eV": null, "upper_mark_eV": -1.2}, "Cd 4d": {"electrons_per_atom": 10.0, "centre_eV": -8.71, "lower_mark_eV": -8.8, "upper_mark_eV": -8.6}, "Te 5s": {"electrons_per_atom": 1.8, "centre_eV": -10.74, "lower_mark_eV": -11.7, "upper_mark_eV": -7.3}, "Te 5p": {"electrons_per_atom": 4.5, "centre_eV": -2.12, "lower_mark_eV": -5.1, "upper_mark_eV": -0.6}}, "shares_within_0.3_eV_of_the_valence_band_top_percent": {"Te 5p": 76, "Pb 6s": 16, "Pb 6p": 5, "Te 5s": 1, "the rest": 2}, "shares_within_0.3_eV_of_the_conduction_band_bottom_percent": {"Pb 6p": 47, "Te 5p": 14, "Te 5s": 1, "Pb 6s": 1, "the rest": 38}, "shares_of_the_highest_filled_state_percent": {"Te 5p": 73, "Pb 6s": 23, "Pb 6p": 2, "Te 5s": 1, "the rest": 2}, "shares_of_the_lowest_empty_state_percent": {"Pb 6p": 52, "Te 5p": 7, "Te 5s": 1, "the rest": 40}}, "structure": {"cell": {"a": 7.866, "b": 13.584, "c": 7.873, "beta": 109.5}, "sites": [["Pb", "2a", 0, 0, 0], ["Pb", "4g", 0, 0.3307, 0], ["Pb", "4h", 0, 0.1659, 0.5], ["Cd", "2d", 0, 0.5, 0.5], ["Te", "4i", 0.2616, 0, 0.7463], ["Te", "8j", 0.2393, 0.3402, 0.74]], "relaxed_in": "r²SCAN+rVV10", "starting_structure": "a calculated one from the Alexandria database"}, "ground_state": {"method": "r²SCAN+rVV10", "program": "our DFT code", "energy_above_hull_meV_per_atom": 27, "magnetic_order": "none"}, "notes_on_the_results": {"notes": ["Part of Pb 6p lies far down, among the s bands, which pull its lower mark down to −10.6 eV, and can pull its centre too, which comes out at −3.44 eV, so neither is given as a value."]}, "run_times": {"this_property": ["Our DFT code, r²SCAN+rVV10 single point with density of states (12 atoms, 100 k-points, 648-point k-mesh for the density of states): 75 s on 16 vCPUs (Intel Xeon)."]}}